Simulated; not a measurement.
{"formula": "(H3O)CdCl3", "space_group": "Pnma", "property": "lattice thermal conductivity", "of": {"temperature_K": 300}, "method": {"name": "the phonons' Boltzmann equation with three-phonon, four-phonon and isotope scattering, and wave-like tunnelling between branches, on forces from r²SCAN+rVV10", "program": "The DFT code, phono3py 4.13 and FourPhonon 1.3, with our own scripts for the force constants", "known_error": "In our tests near 300 K, some in PBEsol, crystals that were too anharmonic for this method or had imaginary modes came out at 0.3 to 4 times the measured value."}, "notes": ["The crystal is taken as perfectly ordered, and any mixing of its elements on one kind of site, as in a solid solution, would usually lower the conductivity, and greatly if their masses differ widely.", "An element's sites are numbered in the order in which the structure lists them.", "Wavevectors q are in the reciprocal axes of the conventional cell.", "The remaining notes are on the crystal's structure and ground state.", "The gap in r²SCAN+rVV10 is typically 20 to 30% too narrow, by our tests."], "caution": "Some of these results are doubtful; see the notes after them.", "structure": {"cell": {"a": 8.803, "b": 4.044, "c": 14.829}, "sites": [["Cd", "4c", 0.2025, 0.25, 0.026], ["O", "4c", 0.4505, 0.25, 0.799], ["H", "4c", 0.4374, 0.25, 0.7321], ["H", "8d", 0.0197, 0.0546, 0.6883], ["Cl", "4c", -0.0153, 0.25, 0.9031], ["Cl", "4c", 0.1566, 0.25, 0.4635], ["Cl", "4c", 0.3108, 0.25, 0.1891]], "relaxed_in": "r²SCAN+rVV10", "starting_structure": "a calculated one from the Materials Project"}, "values": {"conductivity_W_per_m_K": null}, "ground_state": {"method": "r²SCAN+rVV10", "program": "dft", "energy_above_hull_meV_per_atom": 26, "magnetic_order": "none"}, "notes_on_the_results": {"notes": ["The conductivity isn't settled, since at 300 K the calculated widths of its phonons are on average 30.8% of their frequencies, counting none as over 100%, and we trust this perturbation theory only up to 8%. Without four-phonon scattering, whose calculated rates are unsure once they are so high, the mean width would be 11.6%. The fitted force constants give no imaginary phonon.", "Much of the heat would pass by tunnelling between modes, which this method overestimates in a crystal of weakly bound layers, chains or molecules. The solution itself came to 1.24 W/(m K), as a mean over directions. That and the figures below may be far off, and count as no values. In our tests, crystals that were too anharmonic mostly came out at 0.4 to 0.9 times their measured conductivities, but CuI at 4 times. The force constants were fitted to the forces in 46 randomly displaced supercells, with Born charges found by perturbation theory with r²SCAN.", "By direction, the solution came to 0.91 W/(m K) along a, 1.54 along b and 1.27 along c. The lowest isn't settled, since much of it is tunnelling between modes, which this method overestimates across weakly bound layers or chains. The middle principal value, 1.27, may be too high, since 90% of it is tunnelling between modes, which this method overestimates across weakly bound chains or molecules.", "The heat capacity is 1.72 MJ/(m³ K). In displacements as large as classical thermal motion's, the cubic forces are 23% of the harmonic ones. The strongest bonds set that figure, which says little of a loosely held atom. Over all the modes, most of which carry little heat, the phonons' widths are on average 30.8% of their frequencies, and would be 11.6% without four-phonon scattering. Four-phonon collisions make 34% of the scattering of those that carry the heat.", "Half of the heat is carried by phonons below 27 cm⁻¹, and nine tenths below 100, in a spectrum that reaches 3237 and whose widest gap runs from 1686 to 2727. Half is carried by free paths of over 3.0 nm, in modes that hold 1.1% of the heat capacity. Half is carried by phonons that are faster than 1.4 km/s, and half by those that live longer than 2.1 ps. These medians follow whichever modes still carry the heat, so more scattering can raise them.", "By frequency, in steps of 25 cm⁻¹ from zero, the shares of the heat are 47, 28, 10, 5, 1, 1, 0, 0, 1 and 2%, with 3% above 250. By branch, counted from the lowest at each wavevector, the first 6 carry 20, 21, 11, 6, 10 and 4%, and the other 90 together 30%.", "These are the 8 modes with the largest shares of the heat on this mesh of 165 wavevectors, each with its number of equivalent wavevectors, its frequency, speed and lifetime, and their joint share: branch 2 at q = (0, 0, 1/3), ×2, 11 cm⁻¹, 1.4 km/s, 24 ps, 4.7%; branch 3 at q = (1/5, 0, 0), ×2, 19 cm⁻¹, 2.2 km/s, 8.5 ps, 4.0%; branch 5 at q = (0, 0, 1/3), ×2, 20 cm⁻¹, 2.5 km/s, 6.1 ps, 3.6%; branch 1 at q = (0, 1/11, 0), ×2, 11 cm⁻¹, 1.5 km/s, 15 ps, 3.3%; branch 2 at q = (0, 1/11, 0), ×2, 15 cm⁻¹, 2.1 km/s, 7.2 ps, 2.9%; branch 2 at q = (1/5, 1/11, 1/3), ×8, 19 cm⁻¹, 1.5 km/s, 4.5 ps, 2.8%; branch 2 at q = (0, 1/11, 1/3), ×4, 17 cm⁻¹, 1.9 km/s, 4.3 ps, 2.5%; branch 2 at q = (1/5, 1/11, 0), ×4, 17 cm⁻¹, 1.5 km/s, 6.3 ps, 2.3%. The modes nearest Γ also stand for the longer waves that the mesh misses, so their shares, and those of the lowest frequencies, depend on the mesh. The four-phonon rates are sampled at random, so the lifetime and share of a mode that is scattered mostly that way can be far off.", "It would be 10% higher without four-phonon scattering, the same with one isotope of each element, and the same by relaxation times, which treat every collision as resisting the flow. Tunnelling between modes gives 85% of it, or 1.1 W/(m K), which is left out of the shares of the heat above. Our own correction for the longest sound waves, which phono3py's mesh samples poorly, gives 2% of the conductivity. In grains of 100 nm, whose walls scatter every phonon, it is 1.23 W/(m K), or 99% as much. That includes 1.1 W/(m K) of tunnelling, which was calculated again with the walls' scattering added to the modes' widths. Of the heat in those grains, tunnelling aside, half is carried below 29 cm⁻¹ and nine tenths below 111, and the lowest three branches carry 49%. Tunnelling isn't calculated again for the mean values without four-phonon scattering and with one isotope of each element, but is held at 1.1 W/(m K).", "By the fitted force constants, the lowest optical mode at Γ is 20 cm⁻¹, moving the atoms mostly along a, with 55% of its kinetic energy on Cd and 41% on Cl (17% on Cl2 and 15% on Cl1); and the lowest mode of the waves that double the cell, at q = (0, 0, 1/2), is 13 cm⁻¹, moving the atoms mostly along a, with 51% of its kinetic energy on Cd and 43% on Cl (15% on Cl1 and 15% on Cl2). Under 40 cm⁻¹ the fit can be off by tens of cm⁻¹, and can hide a weak instability. A mode can be low because its atoms are heavy, so these shares needn't show which atom is held most loosely.", "At 300 K its phonons are strongly damped. Heat then also shifts their frequencies, which is left out, and can change the value by a third or more. The widths and the four-phonon share may be too high, and the conductivity too low, since the crystal has stiff bonds, with phonons up to 3237 cm⁻¹, and where such bonds swing, as in a molecular ion, this method can overstate four-phonon scattering. Hydrogen's zero-point motion is large, and its effect on the force constants is left out. In our test, r²SCAN gave LiH 1.5 times its measured conductivity, and NaH 3 times a pressed pellet's.", "In its harmonic spectrum, by frozen waves, a mode at Γ or on the zone's boundary is too soft, beside the calculation's noise, to be sure of its frequency or that it's real.", "The remaining notes are on the crystal's structure and ground state.", "The crystal's relaxation moved far from the starting structure."]}, "run_times": {"this_property": ["Drawing of randomly displaced supercells: 2 s on 4 vCPUs (Intel Xeon).", "r²SCAN+rVV10 single point, 50 runs: from 8 s (96 atoms, 2 k-points) to 30 s (160 atoms, 4 k-points) on 16 vCPUs (AMD EPYC), summing to 12 min.", "r²SCAN DFPT permittivity and Born charges with their ground state (32 atoms, 20 k-points, further k-points of its own for the field's response): 21 s on 16 vCPUs (AMD EPYC).", "phono3py and FourPhonon, phonon Boltzmann transport with three-phonon scattering and randomly sampled four-phonon processes, after a fit of force constants to given forces (32 atoms, 165 three-phonon q-points): 6.1 min on 16 vCPUs (AMD EPYC).", "Together these used 4.8 vCPU-hours."]}}